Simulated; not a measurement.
{"film": "amorphous InGaZnO₄ (cooled at 3 K/ps)", "defect": "an oxygen vacancy", "method": "Plane-wave PAW DFT in VASP 6.6.1, with the potentials In_d, Ga_d_GW, Zn, O and H, at 450 eV, in a periodic amorphous cell of about 72 metal atoms, made self-consistent at the one k-point (¼, ¼, ¼). Each run begins with a rough one in PBEsol, which in a charged cell gives a BRMIX warning, as it starts from neutral atoms. Every run is a single point at a structure that r²SCAN relaxed in our DFT code, in a cell that a learned potential had quenched. A defect's structure is a minimum from a search about one site. It needn't be the lowest there, nor its charge the stable one. The cell has one defect for about 100 O, and a uniform background cancels any charge. Its O are matched to the perfect film's by the least movement, which also names any vacant site, and a distance from the defect is from the nearest of that site and its H. r²SCAN and LAK are meta-GGAs, and HSE06 is a screened hybrid. A quadrupole coupling, as NMR sees it, is C_Q = eQV_zz/h, where V_zz is the largest principal value in size of the electric field gradient at the nucleus, with the atoms at rest and no spin. η is that tensor's asymmetry, from 0 to 1, and near 1 the sign of C_Q means little. Q is 2.85783 for ²H, −25.58 for ¹⁷O, 772 for ¹¹⁵In, 107 for ⁷¹Ga and 122 for ⁶⁷Zn, in mb (Pyykkö, Mol. Phys. 116, 1328, 2018), the last good to 8%. The cores are frozen, so their polarisation is left out. The atoms described are any H, any hydroxyl's O, the nearest metal to any H on metal and, where electrons are trapped, the nearby metal or pair of metals whose spheres gain most s electrons in r²SCAN. Beside an H, those must also match the metals that hold the electrons in our DFT code. If that leaves no O or no metal, the most changed one is added, which is that within 4 Å whose 1s level the defect moves most, up or down. In, Ga and Zn count as bonded to O within 2.65, 2.35 and 2.5 Å, and to H within 2.45, 2.2 and 2.25, and H to O within 1.3.", "film's_making": "The film is modelled by 8 cubic, periodic and stoichiometric cells of 168 atoms, with no surface and no hydrogen of their own. A learned potential cooled each from a melt, at 3 K/ps from 1,900 to 700 K, at no pressure. r²SCAN relaxed the cells to zero pressure, though a cube keeps a shear stress of about 1 GPa, and aged them: it put a vacancy (neutral, and +2) or a proton at each O, or a hydride beside each metal atom, relaxed, undid that and relaxed again, and kept any form that was over 0.04 eV lower with no O–O or metal–metal bond. A wider search can still find lower ones. A sputtered or ALD film isn't made so, and its structure may differ.", "known_errors": "Against PySCF's r²SCAN with all electrons in 11 small molecules, the gradients at In, Ga and Zn were on average 10 to 12% too small with the usual potentials, and 2 to 4% with semicore ones, which free the next s and p shells. With either they were about 4% too small at O, and 3% too large at H. In four cells of amorphous InGaZnO₄, semicore potentials raised In's by 10%, Ga's by 9% and Zn's by 4%. No value here is corrected for that. In five defects' cells with the usual potentials, a cutoff of 600 eV or four k-points moved an element's in r²SCAN by under 1% on average. No larger cell was tried, and no second code has repeated a film.", "lab_check": "Against seven measured couplings of Zn, Ga and O in crystalline oxides and hydroxides, r²SCAN's median miss was 20%, which misses our bar of 15%, LAK's 20% and HSE06's 18%. r²SCAN's were 20 to 26% too small at three Ga, 43% at the one Zn, and up to 17% too large at three O. With semicore potentials, which we tried afterwards, its median miss was 18%. We found none at In or H, or in a film.", "series": "Quadrupole couplings: oxygen vacancies in amorphous InGaZnO₄ (cooled at 3 K/ps)", "cell": {"name": "cell 8, site 120", "atoms_with_no_defect": "In24 Ga24 Zn24 O96", "side_Å": 12.8, "film's_density_g/cm³": 5.88}, "charge": "0", "metals_about_the_vacant_site_in_the_perfect_film": "InGaZn2", "atoms_within_4_Å_of_the_defect_or_described_below,_by_their_numbers_in_this_cell,_xyz_in_Å": "the vacant site: 0.00 0.00 0.00; Ga 31: 0.41 -1.26 -0.59; Zn 57: 0.09 1.25 -0.81; In 13: 1.00 0.56 1.82; O 92: -1.16 -2.05 0.20; Zn 59: -1.98 -0.68 1.35; O 104: 1.55 2.07 0.33; O 79: -1.13 0.84 2.22; O 76: -1.39 2.35 -0.12; O 111: -0.32 -1.79 -2.27; O 75: 0.52 1.32 -2.70; O 81: 1.79 -2.48 -0.35; O 97: 2.87 -0.22 1.15; O 147: 1.12 -1.35 2.90; Zn 62: 3.45 1.05 -0.22; In 3: -0.48 -0.35 -3.69; O 127: -3.74 -0.51 0.49; In 22: -2.17 -2.61 -1.76; In 4: -1.94 3.00 1.73", "nuclei": [{"nucleus": "¹⁷O of atom 79", "is": "the most changed O within 4 Å", "neighbours_(and_how_many_O_each_metal_has)": "Ga at 1.90 Å (4 O), Zn at 1.95 Å (4 O), In at 2.18 Å (5 O), In at 2.36 Å (6 O)", "from_the_defect_Å": 2.63, "in_the_perfect_film": "Ga at 1.87 Å (4 O), Zn at 1.99 Å (5 O), In at 2.22 Å (6 O), In at 2.29 Å (6 O)", "moved_from_there_Å": 0.09, "in_the_perfect_film_in_r²SCAN": {"C_Q_MHz": -2.11, "η": 0.86}, "C_Q_MHz": {"r²SCAN": 2.92, "LAK": 2.77, "HSE06": 2.97}, "η": {"r²SCAN": 0.85, "LAK": 0.81, "HSE06": 0.91}}, {"nucleus": "⁷¹Ga of atom 31", "is": "a metal with a share of the trapped electrons", "neighbours": "O at 1.86, 1.91 and 1.93 Å; nearest metal Zn at 2.54 Å", "from_the_defect_Å": 1.45, "in_the_perfect_film": "O at 1.79, 1.81, 1.85 and 1.88 Å; nearest metal Zn at 2.94 Å", "moved_from_there_Å": 0.38, "s_electrons_gained_in_r²SCAN": 0.09, "in_the_perfect_film_in_r²SCAN": {"C_Q_MHz": 23.6, "η": 0.99}, "C_Q_MHz": {"r²SCAN": -20.8, "LAK": -22.3, "HSE06": -22.2}, "η": {"r²SCAN": 0.95, "LAK": 0.89, "HSE06": 0.92}}, {"nucleus": "⁶⁷Zn of atom 57", "is": "a metal with a share of the trapped electrons", "neighbours": "O at 1.95, 1.97 and 2.02 Å; nearest metal Ga at 2.54 Å", "from_the_defect_Å": 1.49, "in_the_perfect_film": "O at 1.91, 1.93, 1.97 and 2.01 Å; nearest metal Ga at 2.96 Å", "moved_from_there_Å": 0.5, "s_electrons_gained_in_r²SCAN": 0.05, "in_the_perfect_film_in_r²SCAN": {"C_Q_MHz": -18.2, "η": 0.76}, "C_Q_MHz": {"r²SCAN": -11.0, "LAK": 11.2, "HSE06": 11.3}, "η": {"r²SCAN": 0.93, "LAK": 0.9, "HSE06": 0.93}}], "other_atoms_within_4_Å": {"columns": "the atom (and its neighbours), its distance from the defect in Å, C_Q in MHz in the perfect film in r²SCAN, the same here in r²SCAN, LAK and HSE06, and η here in r²SCAN", "rows": ["In 13 (5 O, was 6 O) 2.15 -156 122 121 131 0.49", "O 92 (In2GaZn) 2.36 1.73 -1.30 -1.11 -1.41 0.81", "Zn 59 (4 O, was 5 O) 2.49 -16.5 18.9 19.2 19.1 0.72", "O 104 (InGaZn2) 2.60 -2.64 -2.67 -2.49 -2.80 0.82", "O 76 (InGaZn) 2.73 5.74 5.87 5.46 6.11 0.44", "O 111 (In2Ga) 2.91 3.18 3.18 2.84 3.40 0.05", "O 75 (In3Zn) 3.05 1.25 -1.51 -1.43 -1.51 0.90", "O 81 (GaZn2) 3.08 4.89 4.13 3.84 4.25 0.05", "O 97 (InGaZn) 3.10 4.06 4.46 4.15 4.65 0.67", "O 147 (In2Ga2) 3.39 -1.95 -1.83 -1.74 -1.93 0.85", "Zn 62 (4 O) 3.62 30.9 30.8 31.4 31.3 0.59", "In 3 (5 O) 3.74 352 344 339 362 0.70", "O 127 (Ga2Zn) 3.81 5.28 5.10 4.76 5.26 0.76", "In 22 (5 O) 3.82 91 -110 -109 -115 0.87", "In 4 (6 O) 3.97 -306 -298 -294 -315 0.47"]}, "run_times": ["r²SCAN ground state, with core levels and field gradients, in VASP, 2 runs (167 to 168 atoms): 678 to 799 s each on 16 vCPUs (AMD EPYC).", "LAK ground state, with core levels and field gradients, in VASP (167 atoms): 647 s on 16 vCPUs (Intel Xeon).", "HSE06 ground state, with core levels and field gradients, in VASP (167 atoms): 2,291 s on 16 vCPUs (AMD EPYC)."]}